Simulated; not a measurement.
{"property": "XPS core-level shifts at a defect", "host": "litharge-type SnO", "formula": "SnO", "space_group": "P4/nmm", "defect": "a vacancy of O next to an interstitial H", "symbol": "v_O–H_i(+1)", "charge": 1, "series": ["Core-level shifts of the host's atoms around an interstitial guest next to a vacancy of O in litharge-type SnO"], "method": "Every value is calculated by DFT, and not measured, in the plane-wave PAW program VASP 6.6.1. The cell has 120 sites, on a lattice from r²SCAN in our DFT code, with one mean-value k-point, a cutoff of 410 eV and the PAW files H, O and Sn_d. The start is the lowest state of this charge in an earlier search of many sites, shapes and spins, in r²SCAN and HSE06. Its relaxation is in the meta-GGA r²SCAN, as a closed shell. That state's bonds, charges and core levels are used to choose at most three atoms, within 5.5 Å of the defect. On that structure, r²SCAN, the screened hybrid HSE06 and the GGA PBEsol give each one's binding energy as the difference of two total energies (ΔSCF), without and with a whole core hole. Its electron leaves the cell, the valence electrons relax, and the atoms and the other core electrons are held. The hole has no spin, and there is no spin–orbit coupling. Such an energy holds a constant of the PAW file, so only its shift is given, from a reference in the same supercell. Our own code aligns each cell with the perfect one by its far atoms' core levels, and takes out the potential of a charged defect's images, as Kumagai and Oba's point charges (Phys. Rev. B 89, 195205) in the crystal's calculated static permittivity. Bader charges are from critic2, with the smooth valence density summed in the whole density's basins, so they can differ from all-electron ones. The warm-ups start from neutral atoms' density, which in a charged cell draws a harmless warning from VASP's mixer (BRMIX).", "definitions": "A positive shift is to a higher binding energy. It's that between two peaks of one sample, with one Fermi level, in the limit of few defects. A defect that moves the Fermi level also moves all the peaks together, which isn't counted. A charged defect's own potential is counted, with no screening by free carriers or by a nearby defect of the other sign. The initial-state part is from the Kohn–Sham core level in the ground state, and the screening part is the rest, which is negative where the electrons screen the hole better than at the reference. The final state is the one that an SCF with a closed shell reached, and there are no satellites, widths or intensities. Few atoms lie beside a dilute defect, so a shift doesn't show that its peak could be seen. A small v is a vacancy.", "lab_check": "This method missed its lab check, whose mark was a mean miss of 25%. On 36 shifts of a host's atom with one or two known bonds changed, r²SCAN's mean miss was 0.63 eV, or 56% of the measured shifts' mean size (59% in HSE06 and 52% in PBEsol). Of the 34 that were measured at 0.3 eV or more, it gave 33 the right sign and 1 almost no shift, but it gave the smaller shift of Si–H in silicon the wrong sign. All are lines of O, C, Si, Ge or As, so no metal's line was checked, and none was measured at a lone defect in a bulk crystal. They are of the same bond at a surface, at an interface or in a film, where its strain, screening and charge differ. Our shift was too large in 13 of the 14 where our defect was charged (mostly O–H), and too small in 15 of the 22 where it was neutral. On 6 shifts between two forms of a guest, mostly in heavily doped or implanted samples, r²SCAN's mean miss was 2.55 eV (89%), with every sign right. Most of that miss is from two shifts in SiO₂ between forms of opposite charge, which it made about 2.5 times too large.", "known_error": "In our tests in r²SCAN, a cell about twice as large moved 35 shifts at 16 charged defects by a mean 0.02 eV (1.5% of their mean size) and at most 0.08, and 12 shifts at 6 neutral ones by a mean 0.04 eV (6%) and at most 0.15, at a deep defect in silicon. A cutoff of 600 eV with harder PAW files for the light elements moved 20 shifts by a mean 0.01 eV (0.7%). Like atoms' core levels in the perfect cells differ by up to 0.04 eV, and mostly by under 0.01, so a shift of under 0.1 eV means little. Searching 61 defects again, with three times the random moves, found a lower state at 7 of their 183 stable charges (4%).", "notes": ["The H fills the vacancy, so this is simply H on that site.", "H has no core level."], "lines": [{"line": "Sn 3d", "atom": "Sn4", "which": "the Sn whose bonds the defect changes most, or one of several such, which is on or near a site of its own, 2.3 Å from the nearest part of the defect", "neighbours_in_r²SCAN": "3 O at 2.16 to 2.20 Å", "Bader_charge_in_r²SCAN_e": 1.25, "against": "the line of Sn in the perfect crystal", "shift_eV": {"r²SCAN": 0.17, "HSE06": 0.21, "PBEsol": 0.16}, "agreement_between_methods": "The three methods agree on the sign. They span 0.05 eV, or 28% of their mean size.", "parts_in_r²SCAN_eV": {"initial_state": 0.34, "screening": -0.17}, "alignment_and_images_included_in_r²SCAN_eV": 0.14, "reference_sites_in_r²SCAN": [{"neighbours": "4 O at 2.23 Å", "Bader_charge_e": 1.32}]}, {"line": "O 1s", "atom": "O6", "which": "of the O at and around the defect, the one with the largest initial-state shift, which is on or near a site of its own, 2.6 Å from the nearest part of the defect", "neighbours_in_r²SCAN": "4 Sn at 2.19 to 2.29 Å", "Bader_charge_in_r²SCAN_e": -1.31, "against": "the line of O in the perfect crystal", "shift_eV": {"r²SCAN": 0.23, "HSE06": 0.23, "PBEsol": 0.22}, "agreement_between_methods": "The three methods agree on the sign. They span 0.01 eV, or 4% of their mean size.", "parts_in_r²SCAN_eV": {"initial_state": 0.33, "screening": -0.1}, "alignment_and_images_included_in_r²SCAN_eV": 0.14, "reference_sites_in_r²SCAN": [{"neighbours": "4 Sn at 2.23 Å", "Bader_charge_e": -1.32}]}], "structure_in_r²SCAN": {"shape": "One H lies on a 4-fold site of O, with 4 Sn at 2.24 to 2.33 Å and 4 O at 2.61 to 2.65 Å.", "largest_force_eV_per_Å": 0.02, "triplet_above_the_closed_shell_at_this_structure_and_k_point_eV": 0.86, "nearest_and_most_shifted_atoms": {"columns": "atom, x, y and z (Å from the defect's middle), Bader charge (e), and initial-state shift (eV; O 1s and Sn 3d) from its own site in the perfect crystal, or for one of the defect's own atoms from its reference", "rows": ["H1 0.024 0.015 0.011 -0.54 –", "Sn2 1.918 0.001 -1.181 +1.24 +0.32", "Sn3 -0.020 1.959 1.170 +1.25 +0.32", "Sn4 -1.970 -0.014 -1.196 +1.25 +0.34", "Sn5 -0.005 -1.983 1.179 +1.25 +0.33", "O6 -1.846 -1.863 -0.007 -1.31 +0.33", "O7 1.842 1.887 -0.010 -1.31 +0.30", "O8 -1.872 1.832 -0.012 -1.31 +0.30", "O9 1.830 -1.873 -0.024 -1.31 +0.29", "O10 3.776 0.000 -0.057 -1.31 +0.25", "O11 -3.828 -0.025 -0.086 -1.31 +0.27", "O12 -0.044 3.822 0.043 -1.31 +0.26", "O13 -0.005 -3.848 0.060 -1.31 +0.28", "Sn14 1.896 0.003 3.804 +1.32 +0.11", "Sn15 -0.013 -1.923 -3.819 +1.32 +0.09", "Sn16 -1.927 -0.006 3.801 +1.32 +0.10"]}, "primitive_cell_Å": ["3.8079 0.0000 0.0000", "0.0000 3.8079 0.0000", "0.0000 0.0000 4.9387"], "supercell_matrix": [[-1, -2, 2], [2, 1, 2], [-2, 3, 0]], "nearest_image_Å": 13}, "run_times": ["r²SCAN relaxation in VASP, with core levels and a triplet's single point (120 atoms): 878 s on 16 vCPUs (Intel Xeon).", "r²SCAN relaxation of the perfect cell in VASP, with core levels (120 atoms): 358 s on 16 vCPUs (Intel Xeon).", "r²SCAN single point in VASP, and its Bader charges in critic2, 2 runs (120 atoms): 309 to 321 s each on 16 vCPUs (AMD EPYC, Intel Xeon).", "r²SCAN single points without a core hole and with each, in VASP, from a semilocal warm-up, 3 runs (120 atoms): 776 to 1,772 s each on 16 vCPUs (AMD EPYC, Intel Xeon).", "HSE06 single point without a core hole, in VASP, from a semilocal warm-up, 2 runs (120 atoms): 1,122 to 1,843 s each on 16 vCPUs (AMD EPYC).", "HSE06 single point with a core hole, in VASP, from a semilocal warm-up, 4 runs (120 atoms): 1,191 to 1,833 s each on 16 vCPUs (AMD EPYC, Intel Xeon).", "PBEsol single points without a core hole and with each, in VASP, from a semilocal warm-up, 3 runs (120 atoms): 269 to 450 s each on 16 vCPUs (AMD EPYC, Intel Xeon).", "PBEsol single point without a core hole, in VASP, from a semilocal warm-up (120 atoms): 191 s on 16 vCPUs (AMD EPYC)."]}